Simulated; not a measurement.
{"formula": "Eu3Fe5O12", "space_group": "Ia-3d", "property": "a calculation that gave no result", "of": "relaxed structure and ground state", "method": {"name": "vdW-DF3-opt2", "program": "VASP 6.6.1", "in_general": "The crystal is relaxed with density functional theory in VASP, a plane-wave PAW code, using vdW-DF3-opt2, a nonlocal van der Waals functional, with spin. DFT starts from a learned potential's guess (PET-MAD or PET-OMat) where that lies near the starting structure, and from the starting structure too where the guess goes far. A few collinear magnetic orders are tried wherever a moment survives, and the relaxation keeps the starting symmetry unless such an order lowers it. All this is at 0 K, for perfectly ordered crystals, without zero-point energy, spin–orbit coupling or a Hubbard U. VASP gives the energies, forces and stresses, and our own optimiser moves the atoms and the cell, with the stress corrected for the finite cutoff."}, "notes": ["Its times may leave out other runs that it had begun."], "structure": {"relaxed_in": null, "starting_structure": "a measured one from the Crystallography Open Database", "before_relaxation": {"space_group": "Ia-3d", "cell": {"a": 12.497}, "sites": [["Eu", "24c", 0.125, 0, 0.25], ["Fe", "16a", 0, 0, 0], ["Fe", "24d", 0.375, 0, 0.25], ["O", "96h", 0.0278, 0.0555, 0.6485]]}}, "notes_on_the_results": {"notes": ["It was stopped before it finished."]}, "run_times": {"this_calculation": ["The learned potential PET-OMat, first guess at the structure, which DFT may not use (80 atoms): 8 s on 4 vCPUs (AMD EPYC).", "VASP, vdW-DF3-opt2 single point (80 atoms, 2×2×2 k-mesh, spin-polarised, light settings): 3.0 h on 32 vCPUs (Intel Xeon).", "The learned potential PET-OMat, finite-difference Hessian to precondition DFT's relaxation (80 atoms): 14 s on 4 vCPUs (AMD EPYC).", "VASP, vdW-DF3-opt2 relaxation, unfinished (80 atoms, 3×3×3 k-mesh, spin-polarised): 5.0 h on 32 vCPUs (AMD EPYC).", "Together these used 255 vCPU-hours."]}}